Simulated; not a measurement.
{"material": "amorphous B₃₇N₃₁Si₁₇H₁₅ at 2.636 g/cm³", "nominal_atomic_percent": {"B": 37.0, "H": 15.0, "N": 31.0, "Si": 17.0}, "how_its_cells_were_made": "Learned potentials (NEPs) cooled 6 melts of about 113 atoms (starting temperature 3500 to 3800 K) at 7.7 to 8.3 K/ps, at the stated density. Of several coolings of each, the amorphous one of lowest energy was annealed by the learned potential PET-MAD. The amorphous ones were 2 from NEP89 and 1 from the NEP fitted to PBEsol. VASP, in r²SCAN+rVV10 without spin, then relaxed each glass's atoms at 0 K. Springs hindered gas molecules from forming while it was hot. The density is an input. So fast a quench leaves far more dangling bonds than a real film has, and the composition may really crystallise or unmix.", "cell": "Number 1 of 3. One cell's values scatter about the glass's.", "atoms_in_the_cell": {"B": 42, "H": 17, "N": 35, "Si": 19}, "structure": {"method": "A learned potential's quench, last relaxed in r²SCAN+rVV10 by our DFT code.", "cubic_cell_side_angstrom": 9.802, "positions_angstrom": {"B": [[3.03, 3.26, 8.74], [2.53, 2.2, 0.37], [3.79, 9.41, 7.51], [8.59, 2.14, 5.43], [4.52, 4.96, 7.47], [7.11, 5.65, 7.95], [9.7, 5.43, 6.36], [9.77, 7.03, 3.24], [1.91, 1.28, 8.12], [4.43, 0.34, 2.81], [0.6, 0.71, 7.15], [2.29, 7.34, 8.14], [3.59, 7.7, 2.69], [3.25, 5.89, 5.41], [8.11, 9.29, 5.74], [7.72, 5.41, 1.36], [0.8, 3.48, 7.28], [1.51, 7.05, 3.95], [4.01, 1.56, 9.29], [0.27, 7.71, 6.65], [7.95, 0.75, 4.68], [8.87, 4.09, 0.87], [8.04, 8.91, 0.44], [1.22, 4.7, 4.24], [9.08, 6.38, 0.93], [2.46, 6.33, 0.54], [0.4, 3.17, 5.41], [3.78, 0.61, 5.08], [5.49, 1.51, 2.26], [7.39, 6.61, 2.59], [8.06, 7.42, 9.16], [3.76, 8.45, 0.2], [9.46, 9.25, 6.87], [5.53, 2.15, 5.86], [2.04, 9.52, 3.14], [8.26, 2.39, 7.36], [9.51, 0.57, 5.55], [2.72, 8.09, 5.97], [5.13, 7.71, 5.93], [9.73, 2.16, 6.64], [0.55, 5.54, 8.89], [1.7, 4.1, 1.17]], "H": [[3.6, 9.58, 0.52], [3.41, 1.34, 0.68], [5.83, 1.29, 6.87], [4.82, 0.05, 4.86], [4.58, 6.3, 7.84], [0.96, 8.62, 9.59], [9.34, 8.44, 7.78], [2.13, 0.17, 6.39], [0.5, 0.35, 4.65], [6.9, 5.49, 0.47], [9.77, 2.56, 3.32], [6.17, 1.7, 4.95], [9.4, 9.72, 8.88], [0.53, 3.45, 9.48], [8.21, 3.68, 9.75], [0.86, 4.62, 3.09], [8.14, 5.1, 7.97]], "N": [[2.9, 7.6, 1.16], [6.02, 4.72, 7.72], [1.84, 6.35, 9.08], [2.37, 8.15, 3.59], [4.08, 1.98, 5.65], [8.88, 0.23, 9.72], [9.15, 6.72, 6.24], [2.57, 5.17, 1.33], [4.3, 6.37, 2.92], [4.68, 8.75, 2.7], [9.71, 4.58, 5.15], [3.97, 4.24, 8.63], [2.08, 5.85, 4.55], [3.82, 7.22, 5.68], [3.43, 8.2, 8.47], [3.45, 0.87, 8.2], [1.41, 1.52, 9.5], [6.95, 7.0, 8.3], [0.19, 7.04, 1.8], [3.04, 0.76, 3.58], [0.53, 4.32, 0.22], [2.14, 2.91, 7.6], [3.77, 4.78, 6.17], [0.46, 4.86, 7.52], [7.39, 9.23, 1.67], [1.81, 3.22, 4.7], [6.21, 7.07, 5.24], [5.28, 8.76, 7.05], [2.07, 2.79, 1.72], [9.21, 6.55, 9.31], [5.22, 7.99, 0.28], [3.0, 9.51, 6.09], [1.14, 9.69, 2.04], [8.4, 6.97, 3.61], [1.69, 7.51, 6.84]], "Si": [[7.33, 0.92, 2.73], [6.75, 0.01, 7.03], [5.77, 6.35, 3.75], [5.4, 4.28, 9.67], [6.03, 8.16, 1.78], [1.24, 8.23, 1.16], [6.79, 3.5, 6.67], [4.92, 3.25, 2.92], [3.03, 3.22, 6.05], [4.22, 5.06, 1.78], [7.95, 7.47, 5.22], [5.3, 7.6, 8.46], [2.75, 2.52, 3.3], [5.79, 1.98, 0.32], [8.08, 3.97, 4.83], [7.56, 1.21, 8.81], [8.93, 2.5, 2.12], [6.94, 4.49, 2.97], [0.37, 1.06, 0.96]]}}, "density": {"method": "It's an input.", "g_per_cm3": 2.64}, "pressure": {"method": "The static pressure at that density, in r²SCAN+rVV10 by our DFT code.", "known_error": "It was within 1.5 GPa of VASP's in 19 films. It depends on the quench, and isn't a prediction of a deposited film's stress.", "gpa": 7.6}, "thermal_conductivity": {"method": "Calculated by the harmonic theory of Allen and Feldman, in r²SCAN+rVV10 without spin, by our plane-wave PAW DFT code. That relaxed the cell's atoms again at its volume, to 0.003 eV/Å, and found its force constants by perturbation theory, at 500 eV and the k-point (¼, ¼, ¼). They were interpolated to 4×4×4 wavevectors, with the long-ranged forces of the Born charges. A mode's diffusivity sums its couplings to the others by the heat flux, and we gave that sum's delta function a Gaussian's standard deviation of 2 meV, which is four spacings of the lower half of the modes. The modes have Bose–Einstein statistics, and the structure is frozen at every temperature. Anharmonicity, the long free paths of sound waves, any electrons' heat and a film's interfaces are left out.", "known_error": "It failed its check, and can read far too low. For 17 films of silicon nitride, silicon and carbon at room temperature, it gave a median 0.7 of the measured value, and 0.4 to 1.0 for eight in ten. It told them apart no better than one constant does. Hydrogenated silicon came out at a third of the measured value, and a bulk diamond-like carbon at under a tenth. Three carbon films read 0.8 to 1.5 at room temperature, and 0.4 to 0.9 at 100 K.", "cautions": ["Some of these results are doubtful; see the notes after them."], "at_300_k_w_per_m_k": 1.21, "along_x_y_and_z_at_300_k_w_per_m_k": [1.25, 1.34, 1.05], "by_temperature_w_per_m_k": {"100 K": 0.435, "150 K": 0.706, "200 K": 0.921, "250 K": 1.09, "300 K": 1.21, "400 K": 1.38, "500 K": 1.49, "600 K": 1.56}, "notes_on_the_results": {"cautions": ["In this cell, halving or doubling the Gaussian changes the value at 100 K by 22%."]}}, "dielectric_response": {"method": "Perturbation theory in r²SCAN+rVV10 by our DFT code, on a shifted 2×2×2 mesh, with the ions' part from the harmonic modes at Γ. One soft mode can dominate that part in a cell.", "known_error": "These weren't checked against measurements, and defect levels in a quenched cell's gap can inflate them. In 16 cells the electronic constant was a median 7% above that of a method in VASP, and the static one 11%.", "electronic_dielectric_constant": 7.36, "static_dielectric_constant": 12.2, "mean_born_charges_e": {"B": 1.31, "H": -0.31, "N": -2.62, "Si": 2.2}}, "notes_on_the_results": {"remarks": ["3 of the 6 melts ended with crystallites or stacked layers, and are left out."]}, "run_times": ["r²SCAN+rVV10 relaxation, perturbation theory with a field and Allen–Feldman sums in our DFT code (113 atoms): 588 s on 16 vCPUs (AMD EPYC)."]}